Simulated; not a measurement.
{"property": "capture of carriers at a defect's level", "host": "β-Ga₂O₃", "formula": "Ga2O3", "space_group": "C2/m", "defect": "Li on a site of Ga next to S on a site of O", "symbol": "Li_Ga–S_O", "level": "(0/-1)", "lies_on": "site 1 of Ga's 2 kinds (4 O at a mean 1.84 Å in the crystal) and site 1 of O's 3 kinds (3 Ga at a mean 1.91 Å in the crystal)", "series": ["Capture at the levels of Li_Ga–S_O in β-Ga₂O₃", "Capture at the (0/-1) level of Li_Ga in β-Ga₂O₃, alone and with a neighbouring defect", "Capture at the (0/-1) level of S_O in β-Ga₂O₃, alone and with a neighbouring defect"], "method": "Every value is calculated by DFT, and not measured, in our plane-wave PAW DFT code. Each is under its method's name: the screened hybrid HSE06; DD-r²SCAN, which is r²SCAN with a share of 1/ε∞ = 0.265 of unscreened exact exchange; the middle-range hybrid HISS; or plain r²SCAN, whose gap is too narrow. The cell has 170 sites, on r²SCAN's lattice, with one mean-value k-point and smooth cutoffs centred on 510 eV (HSE06 and HISS) and 540 eV (DD-r²SCAN and r²SCAN). Each charge's start came from a search of many sites, shapes and spins in r²SCAN and HSE06, on an earlier build. HSE06 relaxed those starts. To find two states that a downhill path joins, one charge's structure is then given the other charge and relaxed. Each method relaxed both states at those spins, and followed each along the line through the minima, with closed shells kept unpolarised. Lower electronic states were searched for at both minima's structures, and not at the other points. The points take a looser SCF tolerance than the default, which moved a test's energy by under 0.2 meV. Where the carrier leaves its orbital on the defect, the difference of the two curves is extended as a straight line. Levels have Kumagai and Oba's correction (Phys. Rev. B 89, 195205), and count from that method's own band edges. The ions beyond the cell are added, as a second vibration that a point charge displaces, to the relaxation energies, Huang–Rhys factors, light, barriers and cross-sections. Cross-sections follow Alkauskas, Yan and Van de Walle (Phys. Rev. B 90, 075202), on each method's anharmonic curves. All take HSE06's electron–phonon coupling with the bands within 26 meV of the edge, uncorrected for the cell's charge, and a point charge's Sommerfeld factor at HSE06's harmonic mean mass. That analysis is by our own code. There is no spin–orbit coupling, dispersion term, vibrational entropy or narrowing of the gap by vibrations.", "lab_check": {"result": "This kind missed most of the marks that were set before it was compared with measurements. Only its levels passed. The figures are HSE06's, mostly for Si, Ge and GaN, and no gate oxide or silicon nitride was checked.", "levels": "Passed in HSE06 and DD-r²SCAN, and missed in the other two. 55 of 57 were found, and missed by 0.13 eV on average (10% of the gap), and by up to 0.67. DD-r²SCAN's missed by 0.13, HISS's by 0.18 and r²SCAN's by 0.28. Differences within a host missed by 0.14 eV, which is 90% of their mean size, though those over 0.2 eV had the right sign in 93% of pairs. The only three in oxides (Ga₂O₃ and ZnO) were all about 0.4 eV too shallow (34 to 71% of their depth). HSE06's gaps of GaN and AlN are 8% too narrow, and the other hybrids' 5 to 16% too wide. Oxides' gaps may be further off.", "relaxation_energies": "Missed. 20 were too large by 0.17 eV on average (53% of the measured mean), as an offset and not a factor, and the other hybrids' were larger still. In GaN about 0.07 eV of that comes from how the measured ones are defined. Changes within a host were good to 28%, and those over 0.1 eV had the right sign in 96% of pairs. Ten phonon energies were 37% too low, largely as they leave out the ions beyond the cell.", "light": "Missed. All 16 energies were too low, by 0.45 eV on average (17%; DD-r²SCAN's missed by 12% and HISS's by 11%) and by up to 1.3 in ZnO, though changes over 0.2 eV within a host all had the right sign. Ten widths in GaN were within 11% on average, but their order was unreliable.", "cross_sections": "Missed badly. 30 of 44 got a value. The 16 that release under three times their relaxation energy were off by a median factor of 10, and by up to 10⁵. The other 14 were off by a median factor of about 6,000, and by up to 10¹⁰ or more, nearly all too low, as were all 7 at attractive centres.", "barriers": "Missed. The cross-sections' own had a value for only 11, which missed by 0.02 eV on average, or as much as their size. Of the 16 classical barriers on the curves, 8 were under 0.1 eV, and the rest were 0.12 to 2.3 eV. So a high barrier or a small cross-section here doesn't show that the real capture is slow."}, "known_error": "A random sample, of 69 levels of 25 defects, was repeated in HSE06 in a cell about twice as large, at one k-point. In gaps over 2 eV the levels moved by 0.3% of the gap on average, the relaxation energies by 1.5% of their mean and the barriers by 5% of theirs. In narrower gaps those were 1.3%, 7% and 27%, the last mostly in a few cases. Cross-sections typically moved under twofold, but at worst by over 10⁵ (in Ge). By the later, fuller set of those repeats, about one in nine distances between the minima, and one in seven Huang–Rhys factors, moved by 10% or more. Searching 26 crossings in all coordinates changed their barriers by about 20% of their mean, and lowered 5 by over 0.1 eV. In a small cell, VASP's HSE06 repeated 172 sums of the two relaxation energies to 0.3% of their mean in the wider gaps, and to 0.5% in the narrower. In one more it ended in another electronic state, and was 55% higher. A barrier that rests on an extended curve is rough. Searching 61 defects again, with three times the random moves, found a lower state at 7 of their 183 stable charges (4%).", "definitions": "Q is the mass-weighted distance along the straight line from the higher charge's minimum (x = 0) to the lower's (x = 1). A charge's relaxation energy is its energy at the other's structure above its own minimum. Its phonon energy is from the cell's curvature along Q about that minimum, and its Huang–Rhys factor counts the phonons in its relaxation. A barrier on the curves is the least classical energy at which the two states meet, with the carrier at its band's edge. Tunnelling or a crossing off the line can make a real activation energy far lower, and a repulsive centre's field adds to it. Marcus's is (released − λ)²/4λ, for the mean relaxation energy λ, where the two are within twofold. A capture is inverted if it releases more than the final charge's relaxation energy. Light's energies are vertical ones, between the level and that band's edge. They're given where they lie in the gap and both charges keep the carrier on the defect, and don't show that it glows. A width is at half height, for a Gaussian. It takes one vibration along the line for all those in the cell, and so is narrower than they would give wherever soft and stiff ones both take part. A cross-section is for direct capture by many phonons alone, into one final structure, and is the coefficient over √(3kT/m), with the density-of-states mass. It leaves out capture through excited or hydrogen-like states, other vibrations, Auger capture and light, so a real one can be far larger. The carrier is taken to be in its band, though many oxides trap holes by themselves. A host's atom between the sites, with an empty site beside it, has sometimes just swung aside by about 1 Å, with its bonds whole. A small v is a vacancy.", "notes_with_values_in_HSE06_unless_they_name_another_method": ["In this host HSE06 traps a hole with no defect, about 0.24 eV from its band's edge. So a defect binds one only by as much as its level is deeper than that.", "Some of these results are doubtful; see the notes after them."], "band_gap_eV": {"HSE06": 4.21, "DD-r²SCAN": 5.54, "HISS": 5.39, "r²SCAN": 3.02}, "level_above_valence_band_eV": {"HSE06": 2.55, "DD-r²SCAN": 3.07, "HISS": 3.12, "r²SCAN": 1.47}, "distance_between_the_minima_u½Å": {"HSE06": 5.39, "DD-r²SCAN": 5.56, "HISS": 5.66, "r²SCAN": 5.17}, "longest_move_of_an_atom_Å": {"HSE06": 0.84, "DD-r²SCAN": 0.88, "HISS": 0.9, "r²SCAN": 0.8}, "part_of_each_relaxation_energy_from_ions_beyond_the_cell_eV": 0.3, "states": [{"charge": 0, "net_spin_μB": 0, "structure_in_HSE06": "One S lies 0.57 Å from a 3-fold site of O, with 1 O at 1.70 Å, 2 Ga at 2.28 to 2.55 Å and 1 Li at 2.50 Å. One Li lies between the sites, with 3 O at 1.79 to 1.86 Å, 1 S at 2.50 Å and 1 Ga at 2.61 Å. A 4-fold site of Ga is empty, 1.40 Å from the S and 1.11 Å from the Li. Those two atoms are 2.50 Å apart. Of the host's other atoms, these have drawn apart: O–Ga from 1.94 to 2.71 Å.", "relaxation_energy_eV": {"HSE06": 2.18, "DD-r²SCAN": 2.41, "HISS": 2.71, "r²SCAN": 1.43}, "phonon_energy_meV": {"HSE06": 65, "DD-r²SCAN": 67, "HISS": 70, "r²SCAN": 60}, "Huang_Rhys_factor": {"HSE06": 33.0, "DD-r²SCAN": 35.0, "HISS": 38.0, "r²SCAN": 22.0}}, {"charge": -1, "net_spin_μB": 1, "structure_in_HSE06": "One S lies 0.35 Å from a 3-fold site of O, with 2 Ga at 2.30 Å, 1 Li at 2.36 Å and 4 O at 2.85 to 2.96 Å. One Li lies 0.81 Å from a 4-fold site of Ga, with 3 O at 1.82 to 1.83 Å and 1 S at 2.36 Å. Those two atoms are 2.36 Å apart.", "relaxation_is_a_rough_one_from_an_extended_curve_in": "HSE06, DD-r²SCAN, HISS and r²SCAN", "relaxation_energy_eV": {"HSE06": 3.13, "DD-r²SCAN": 3.54, "HISS": 3.65, "r²SCAN": 2.99}, "phonon_energy_meV": {"HSE06": 43, "DD-r²SCAN": 45, "HISS": 46, "r²SCAN": 41}, "Huang_Rhys_factor": {"HSE06": 69.0, "DD-r²SCAN": 75.0, "HISS": 76.0, "r²SCAN": 69.0}}], "electron_capture": {"reaction": "Li_Ga–S_O(0) + e⁻ → Li_Ga–S_O(-1)", "centre": "neutral", "energy_released_eV": {"HSE06": 1.66, "DD-r²SCAN": 2.47, "HISS": 2.27, "r²SCAN": 1.55}, "Marcus's_barrier_eV": {"HSE06": 0.09, "DD-r²SCAN": 0.02, "HISS": 0.07}, "absorbed_light_that_frees_the_carrier_eV": {"HSE06": 3.84, "DD-r²SCAN": 4.88, "HISS": 4.98, "r²SCAN": 2.99}, "doubts_on_the_cross_section": "The coupling along the line is very weak, as it is where symmetry forbids it, so other vibrations, or a band just past the edge, may carry the capture.", "direct_multiphonon_cross_section_at_300_K_cm²": {"HSE06": 1.5e-22, "DD-r²SCAN": 1.7e-19, "HISS": 3.1e-21, "r²SCAN": 4e-22}, "its_range_among_the_hybrids_in_decades": 3.1, "in_HSE06": {"coupling_eV_per_u½Å": 0.0014, "coupling_taken_at": "Li_Ga–S_O(-1)", "Sommerfeld_factor_at_300_K": 1.0, "coefficient_at_300_K_cm³_per_s": 3.3e-15, "cross_section_cm²": {"150 K": "under 1e-24", "450 K": 4.1e-21}, "its_activation_energy_near_300_K_eV": 0.24}}, "hole_capture": {"reaction": "Li_Ga–S_O(-1) + h⁺ → Li_Ga–S_O(0)", "centre": "attractive", "energy_released_eV": {"HSE06": 2.55, "DD-r²SCAN": 3.07, "HISS": 3.12, "r²SCAN": 1.47}, "barrier_on_the_curves_eV": {"HSE06": 0.09, "DD-r²SCAN": "not found, as the level stops moving", "r²SCAN": 0.0}, "Marcus's_barrier_eV": {"HSE06": 0.0, "DD-r²SCAN": 0.0, "HISS": 0.0}, "emitted_light_eV": {"HSE06": 0.37, "DD-r²SCAN": 0.66, "HISS": 0.41}, "doubts_on_the_cross_section": "In HSE06 and HISS the curves cross close to the minimum at which the coupling was taken, where a coupling that is linear in the move vanishes, so the cross-section may be off tenfold or more, mostly by being too small. An attractive centre often captures much faster through its hydrogen-like states.", "direct_multiphonon_cross_section_at_300_K_cm²": {"HSE06": 6.2e-16, "HISS": 4.2e-16}, "its_range_among_the_hybrids_in_decades": 0.2, "in_HSE06": {"coupling_eV_per_u½Å": 0.017, "coupling_taken_at": "Li_Ga–S_O(-1)", "Sommerfeld_factor_at_300_K": 28.0, "coefficient_at_300_K_cm³_per_s": 3.8e-09, "cross_section_cm²": {"150 K": 9e-16, "450 K": 6e-16}, "its_activation_energy_near_300_K_eV": -0.01}}, "agreement_between_methods": {"the_level_lies": {"in the gap's upper half": "HSE06, DD-r²SCAN and HISS", "in the gap's lower half": "r²SCAN"}, "the_lower_barrier_on_the_curves_is": {"the hole's": "HSE06, HISS and r²SCAN"}, "the_electron's_capture_is": {"not inverted": "HSE06, DD-r²SCAN, HISS and r²SCAN"}, "the_hole's_capture_is": {"inverted": "HSE06, DD-r²SCAN, HISS and r²SCAN"}, "range_of_λ_among_the_hybrids_as_percent_of_its_mean": 18}, "atoms_in_HSE06": {"orbital_that_takes_the_carrier": "By Löwdin's projections at x = 0.5 and one k-point, which can make like atoms differ, it has 52% on S1 (mostly p) and 25% on O1 (mostly p), and 1% on the half of the atoms that is furthest from the defect.", "bonds_and_near_distances_that_change_most_Å_from_0_to_-1": ["O1–S1 1.702 → 2.850", "O1–Ga4 2.711 → 1.846", "O4–Li1 2.371 → 2.744", "Ga2–S1 2.547 → 2.302", "Ga3–Li1 2.613 → 2.841", "S1–Li1 2.498 → 2.360"], "columns": "atom | place at x = 0, in Å from the defect's middle | move to x = 1, in Å | moments at x = 0 and 1, in μB | Bader charges likewise", "nearest_atoms": ["S1 | -0.41 0.24 -1.21 | -0.11 -0.27 -0.16 | 0.00 0.69 | -0.02 -0.56", "Li1 | 0.35 -0.20 1.13 | -0.05 0.17 -0.29 | 0.00 0.01 | 0.89 0.88", "O1 | 0.57 1.14 -0.14 | 0.56 0.37 0.52 | 0.00 0.06 | -1.23 -1.35", "O2 | 1.16 -1.63 0.41 | -0.03 0.04 -0.03 | 0.00 0.06 | -1.37 -1.35", "O3 | -1.41 -0.05 1.56 | 0.02 0.01 -0.02 | 0.00 0.00 | -1.37 -1.37", "Ga1 | -0.04 1.61 -2.99 | 0.02 -0.02 0.07 | 0.00 0.01 | 1.94 1.94", "O4 | 0.48 -1.50 3.11 | -0.02 -0.04 0.03 | 0.00 0.00 | -1.35 -1.34", "O5 | 0.50 1.45 2.99 | -0.03 0.01 0.14 | 0.00 0.00 | -1.35 -1.34", "Ga2 | 0.05 -1.62 -2.88 | -0.06 -0.04 -0.03 | 0.00 0.01 | 1.96 1.94", "Ga3 | 1.52 -0.02 3.46 | -0.04 -0.02 -0.03 | 0.00 0.00 | 1.96 1.96", "Ga4 | 3.13 1.44 0.70 | -0.18 0.05 -0.04 | 0.00 0.00 | 2.01 2.04"]}, "curves_in_HSE06": {"columns": "x | Q in u½Å | the cell's energy in eV above its own minimum, of Li_Ga–S_O(0) | of Li_Ga–S_O(-1). Brackets mark a point that the curve leaves out, as one charge's electrons are changing their state there or before it, and a dash one that wasn't obtained.", "points": ["-0.32 | -1.71 | 2.674 | (5.026)", "-0.26 | -1.38 | 1.459 | (3.813)", "-0.18 | -0.99 | 0.635 | (2.990)", "-0.13 | -0.69 | 0.273 | (2.629)", "0.00 | 0.00 | 0.000 | (2.357)", "0.12 | 0.67 | 0.151 | 2.206", "0.25 | 1.35 | 0.474 | 1.682", "0.38 | 2.02 | 0.840 | 1.223", "0.50 | 2.70 | 1.173 | 0.846", "0.62 | 3.37 | 1.429 | 0.534", "0.75 | 4.04 | 1.604 | 0.275", "0.88 | 4.72 | 1.732 | 0.081", "1.00 | 5.39 | 1.886 | 0.000", "1.17 | 6.32 | 2.332 | 0.230", "1.27 | 6.84 | 2.819 | 0.638", "1.38 | 7.42 | 3.685 | 1.443", "1.48 | 7.98 | 4.927 | 2.646"]}, "host_crystal": {"primitive_cell_Å": ["0.0000 3.0398 0.0000", "-1.3888 0.0000 5.6410", "6.1283 -1.5199 0.0022"], "supercell_matrix": [[-2, -2, -1], [-4, 1, 0], [1, -1, -2]], "nearest_image_Å": 12.6, "means_over_directions_in_r²SCAN": {"optical_permittivity": 3.78, "static_permittivity": 11.0, "mean_longitudinal_optical_phonon_meV": 80}, "masses_of_one_band_and_valley_in_HSE06": {"electron": {"density_of_states": 0.27, "harmonic_mean": 0.27}, "hole": {"density_of_states": 3.7, "harmonic_mean": 3.6}}}, "notes_on_the_results": {"notes_with_values_in_HSE06_unless_they_name_another_method": ["In Li_Ga–S_O(0), Li has left its site.", "At the other charge's structure Li_Ga–S_O(0) has a lower electronic state than the one whose values are given: by 0.20 eV in HSE06 (net spin 2 μB), 0.40 eV in DD-r²SCAN (net spin 2 μB), 0.39 eV in HISS (net spin 2 μB) and 0.11 eV in r²SCAN (net spin 2 μB).", "Li_Ga–S_O(-1) is never the lowest charge (a negative U), by at least 0.01 eV: 0 and -2 are equal at 2.53 eV from the valence band's edge.", "When the lowest Li_Ga–S_O(0) was given an electron, a carrier stayed spread over the cell as it relaxed.", "In HSE06, DD-r²SCAN, HISS and r²SCAN an atom moves by over 0.6 Å, so one straight vibration describes the change only roughly.", "In DD-r²SCAN the level stops moving along the line before it reaches the valence band. An excited state, which an extended curve may follow, or other motions could still take it there, so this doesn't show that holes are captured slowly."]}, "run_times": ["HSE06 relaxation and search for lower electronic states in our DFT code, 4 runs (170 atoms): 24 to 33 s each on one H100.", "HSE06 in our DFT code: both charges' relaxations, the points of both curves, and the searches for lower electronic states (170 atoms): 316 s on one H100.", "HSE06 relaxation of the perfect supercell, and band edges in the primitive cell, in our DFT code (170 atoms): 19 s on one H200.", "HSE06 electron–phonon couplings with the band edges in our DFT code (170 atoms): 121 s on one H100.", "DD-r²SCAN in our DFT code: both charges' relaxations, the points of both curves, and the searches for lower electronic states (170 atoms): 469 s on one H100.", "DD-r²SCAN relaxation of the perfect supercell, and band edges in the primitive cell, in our DFT code (170 atoms): 17 s on one H200.", "HISS in our DFT code: both charges' relaxations, the points of both curves, and the searches for lower electronic states (170 atoms): 476 s on one H100.", "HISS relaxation of the perfect supercell, and band edges in the primitive cell, in our DFT code (170 atoms): 51 s on one H200.", "r²SCAN in our DFT code: both charges' relaxations, the points of both curves, and the searches for lower electronic states (170 atoms): 1,335 s on 32 vCPUs (Intel Xeon 6975P-C).", "r²SCAN relaxation of the perfect supercell, and band edges in the primitive cell, in our DFT code (170 atoms): 20 s on 32 vCPUs (AMD EPYC)."]}